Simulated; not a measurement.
{"formula": "Ni3Pt2Cu2", "space_group": "C2/m", "property": "orbital make-up of the electronic states", "method": {"name": "r²SCAN, with Löwdin's projections of the states", "program": "our DFT code", "known_error": "In our tests on 61 crystals, our DFT code and VASP agreed within 0.05 eV on a centre and 1 point on a share nine times in ten, but another choice of orbitals often changes a share by 10 to 60% of itself, and typically moves a centre by 0.1 eV, or by 0.3 for an early metal's d and 0.7 for a metal's p."}, "notes": ["Our DFT code projects the states on free atoms' orbitals, made orthogonal by Löwdin's method, and our own script averages over energy, so counts and shares are approximate.", "A shell's centre is the mean energy of the middle 80% of its filled states, over all its element's atoms, and its marks are the means around their 10% and 90% points. Its count includes its share of the bonds, so a formally empty shell has one too.", "Energies are from the Fermi level, and states are counted down to −12 eV. A shell may have gaps between its marks, so its centre is a mean and needn't be a level. Weight in a distant band can pull a mark far out, and the centre too.", "Densities of states are of both spins, and are converged to about 5%, except beside narrow peaks and in dips. Those at the Fermi level are averaged over about 0.1 eV, so beside a steep edge they take in its tail.", "The rest of the states lies in shells that aren't named, such as most elements' outer s, or in no orbital, as between the atoms. Most metals' empty p shells aren't projected on, so their neighbours' counts and shares take in part of that weight.", "These states are calculated without spin–orbit coupling, which would split Pt 5d.", "The remaining notes are on the crystal's structure and ground state.", "r²SCAN can give a metal moments that are too large, or that the real one lacks, and can choose the wrong order."], "structure": {"cell": {"a": 8.105, "b": 3.725, "c": 5.777, "beta": 98.55}, "sites": [["Ni", "2a", 0, 0, 0], ["Ni", "4i", 0.429, 0, 0.292], ["Pt", "4i", 0.2875, 0, 0.8496], ["Cu", "4i", 0.1369, 0, 0.4279]], "relaxed_in": "r²SCAN", "starting_structure": "a calculated one from the Alexandria database"}, "values": {"filled_shells": {"Ni 3d": {"electrons_per_atom": 8.8, "centre_eV": -1.88, "lower_mark_eV": -4.1, "upper_mark_eV": -0.5}, "Pt 5d": {"electrons_per_atom": 9.1, "centre_eV": -3.72, "lower_mark_eV": -5.8, "upper_mark_eV": -0.9}, "Cu 3d": {"electrons_per_atom": 9.7, "centre_eV": -2.78, "lower_mark_eV": -4.4, "upper_mark_eV": -1.3}}, "states_at_the_fermi_level_per_eV_per_atom": 0.93, "mean_states_per_eV_per_atom_in_ranges_from_the_fermi_level": {"−1.5 to 0 eV": 1.69, "−0.3 to 0 eV": 0.99, "0 to 0.3 eV": 0.8, "0 to 1.5 eV": 0.5}, "shares_at_the_fermi_level_percent": {"Ni 3d": 61, "Pt 5d": 21, "Cu 3d": 8, "the rest": 10}, "states_at_the_fermi_level_per_eV_per_atom_of_its_element": {"Ni 3d": 1.33, "Pt 5d": 0.67, "Cu 3d": 0.25}}, "ground_state": {"method": "r²SCAN", "program": "our DFT code", "energy_above_hull_meV_per_atom": 68, "magnetic_order": "ferromagnetic"}, "notes_on_the_results": {"notes": ["Within 1.5 eV of the Fermi level the density of states, per eV and atom and averaged over about 0.1 eV, is highest (2.36) at the lower end of that range. Within 1.5 eV of the Fermi level it is lowest (0.30) at the upper end of that range."]}, "run_times": {"this_property": ["Our DFT code, r²SCAN single point with density of states (7 atoms, 726 k-points, 4,332-point k-mesh for the density of states, spin-polarised): 97 s on 16 vCPUs (AMD EPYC)."]}}